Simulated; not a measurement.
{"formula": "Mn5As", "space_group": "C2/m", "property": "plasma frequency and Fermi velocity", "method": {"name": "r²SCAN", "program": "The DFT code and BoltzTraP2 26.3.1", "known_error": "In our tests on 28 metals, its plasma frequencies missed the measured ones by 13% in the median and were mostly too high, most of all in the magnets Fe and FeSn, at 1.7 and 2.6 times the measured."}, "notes": ["BoltzTraP2 interpolated the bands from 326 irreducible k-points. The sums over the Fermi surface are at 300 K, without spin–orbit coupling. The plasma frequency is Drude's, unscreened. All electrons are taken to have one mean free path λ, which isn't calculated. Correlations that make electrons heavier are left out.", "These are the figures of the magnetic order that is given, and can change much with that order.", "The remaining notes are on the crystal's structure and ground state.", "r²SCAN can give a metal moments that are too large, or that the real one lacks, and can choose the wrong order.", "r²SCAN's large moments on Mn made several metals' volumes over 5% too large in our tests."], "values": {"plasma_frequency_eV": 2.17, "rms_fermi_velocity_1e5_m_per_s": 2.12, "resistivity_times_mean_free_path_1e-16_ohm_m2": 24.3, "lowest_plasma_frequency_eV": 1.79, "highest_plasma_frequency_eV": 2.61, "resistivity_times_mean_free_path_along_best_axis_1e-16_ohm_m2": 17.9, "resistivity_times_mean_free_path_along_worst_axis_1e-16_ohm_m2": 34.1}, "structure": {"cell": {"a": 8.767, "b": 3.745, "c": 5.603, "beta": 111.44}, "sites": [["Mn", "2a", 0, 0, 0], ["Mn", "4i", 0.3384, 0, 0.1571], ["Mn", "4i", 0.3285, 0, 0.6606], ["As", "2c", 0, 0, 0.5]], "relaxed_in": "r²SCAN", "starting_structure": "a calculated one from the Alexandria database"}, "ground_state": {"method": "r²SCAN", "program": "dft", "energy_above_hull_meV_per_atom": 81, "magnetic_order": "antiferromagnetic"}, "notes_on_the_results": {"notes": ["The plasma frequency is 2.61 eV along b, 2.01 at 2° from c and 1.79 at 2° from the normal to the bc plane, with a root mean square of 2.17. On their own k-mesh, these sums have 0.57 states per eV and atom at the Fermi level.", "The resistivity times λ is 17.9 × 10⁻¹⁶ Ω m² along b, 26.2 at 2° from c and 34.1 at 2° from the normal to the bc plane, with a harmonic mean of 24.3."]}, "run_times": {"this_property": ["r²SCAN single point with band energies, 3 runs (12 atoms, 486 k-points, spin-polarised): from 48 s (bands at 126 k-points) to 73 s (bands at 326 k-points) on 16 vCPUs (Intel Xeon), summing to 2.9 min.", "BoltzTraP2, band interpolation and Boltzmann transport, 2 runs (12 atoms): 3 s (14 bands, 126 irreducible k-points) and 4 s (16 bands, 326 irreducible k-points) on 4 vCPUs (AMD EPYC).", "Together these used 47 vCPU-minutes."]}}